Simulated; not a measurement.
{"formula": "Ca2Ga", "space_group": "P-62m", "property": "electric field gradients and quadrupole couplings", "method": {"name": "r²SCAN", "program": "our DFT code", "known_error": "In our tests on 74 crystals, 83 quadrupole couplings of various elements lay typically 10% from the measured ones, and within 25% four times in five, though small ones can be far off."}, "notes": ["The gradients are for atoms at rest. Vzz is the tensor's principal value of largest size. A coupling is the size of eQVzz/h, for the isotope's tabulated quadrupole moment Q (Stone, IAEA, INDC(NDS)-0833, 2021). A site's number counts its element's sites in the structure's order."], "caution": "Some of these results are doubtful; see the notes after them.", "values": {"sites": {"Ca1": {"Vzz_1e21_V_per_m2": 1.76, "asymmetry": 0.18, "isotope": "43Ca", "quadrupole_coupling_size_MHz": 1.74, "highest_NQR_line_MHz": 0.372}, "Ca2": {"Vzz_1e21_V_per_m2": -1.77, "asymmetry": 0.3, "isotope": "43Ca", "quadrupole_coupling_size_MHz": 1.74, "highest_NQR_line_MHz": 0.37}, "Ga1": {"Vzz_1e21_V_per_m2": 6.58, "asymmetry": 0.0, "Vzz_axis": "along c", "isotope": "69Ga", "quadrupole_coupling_size_MHz": 27.2, "highest_NQR_line_MHz": 13.6}, "Ga2": {"Vzz_1e21_V_per_m2": 10.8, "asymmetry": 0.0, "Vzz_axis": "along c", "isotope": "69Ga", "quadrupole_coupling_size_MHz": 44.8, "highest_NQR_line_MHz": 22.4}}}, "structure": {"cell": {"a": 8.633, "c": 4.16}, "sites": [["Ca", "3f", 0.4046, 0, 0], ["Ca", "3g", 0.7414, 0, 0.5], ["Ga", "1a", 0, 0, 0], ["Ga", "2d", "1/3", "2/3", 0.5]], "relaxed_in": "r²SCAN", "starting_structure": "a guess, made by putting other elements into another crystal's structure, and relaxing or resizing it with learned potentials"}, "ground_state": {"method": "r²SCAN", "program": "our DFT code", "energy_above_hull_meV_per_atom": 47, "magnetic_order": "none"}, "repeats": [{"of": "a calculation of field gradients", "report": ["Electric field gradients at Ga, by VASP in r²SCAN, for the crystal at rest. Vzz is the tensor's principal value of largest size, in 10²¹ V/m², and η its asymmetry. C_Q is the size of eQVzz/h, for ⁶⁹Ga, which has spin 3/2 and Q = +171 mb. Every atom is held where it was in our DFT code's calculation of the field gradients.", "Ga1: Vzz = +5.90 along c and η = 0, so ⁶⁹Ga has C_Q = 24.4 MHz and its NQR line at 12.2 MHz.", "Ga2: Vzz = +10.1 along c and η = 0, so ⁶⁹Ga has C_Q = 41.9 MHz and its NQR line at 20.9 MHz.", "Of these sites Ga2 counts, since its gradient is the largest.", "Vzz at other sites: Ca1 +1.69, Ca2 −1.72.", "In our tests in r²SCAN, gradients of over 10²¹ V/m² differed between the two codes by 2.5% in the median, and by 14% or more at one site in ten.", "The number of sites follows from the structure, which the repeat holds, so it isn't checked."]}], "notes_on_the_results": {"notes": ["By Löwdin's projections, Ga1's p orbital along the axis of Vzz holds 0.83 electrons, and the two across it 1.10 each on average; Ga2's p orbital along the axis of Vzz holds 0.74 electrons, and the two across it 1.07 each on average. These counts move charge from anions to cations, so they compare only between sites with like neighbours, and to about 0.03 electron. In our tests such counts followed large changes of a gradient, but not always those of about 10%.", "At Ca1 and Ca2, a coarser mesh of k-points may change the gradient by up to a quarter, or by 0.04 × 10²¹ V/m² where it is small.", "The remaining notes are on the crystal's structure and ground state.", "Another structure of this formula, one built by analogy with a form of Ca₂In, in space group Pnma, lies 25 meV per atom below the crystal."]}, "run_times": {"this_property": ["Our DFT code, r²SCAN single point with electric field gradients (9 atoms, 2,000 k-points): 23 s on 16 vCPUs (AMD EPYC).", "Our DFT code, r²SCAN single point with electric field gradients (9 atoms, 960 k-points): 56 s on 4 vCPUs (Intel Xeon).", "Our DFT code, r²SCAN single point (9 atoms, 432 k-points): 51 s on 4 vCPUs (Intel Xeon).", "Together these used 13 vCPU-minutes."]}}